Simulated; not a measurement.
{"formula": "Mg13Fe", "space_group": "C2/m", "property": "electric field gradients and quadrupole couplings", "method": {"name": "r²SCAN", "program": "dft", "known_error": "In our tests on 74 crystals, none a known magnet or with a U, 83 quadrupole couplings lay typically 10% from the measured ones, but small ones can be far off, and in four salts with nearly degenerate d orbitals Fe's Mössbauer splittings were mostly 1.6 to 3 times too large."}, "notes": ["The gradients are for atoms at rest. Vzz is the tensor's principal value of largest size. A coupling is the size of eQVzz/h, for the isotope's tabulated quadrupole moment Q (Stone, IAEA, INDC(NDS)-0833, 2021). A site's number counts its element's sites in the structure's order.", "The remaining notes are on the crystal's structure and ground state.", "r²SCAN puts the magnetic metals Cr, Fe and Co too low in energy beside many of their compounds, so one that has been made can seem unstable, most of all where that element is among its competing phases.", "A non-collinear magnetic order, of which none was calculated, may be lower.", "r²SCAN can give a metal moments that are too large, or that the real one lacks, and can choose the wrong order."], "caution": "Some of these results are doubtful; see the notes after them.", "values": {"sites": {"Mg1": {"Vzz_1e21_V_per_m2": -2.05, "asymmetry": 0.38, "Vzz_axis": "along c (towards a neighbouring Fe)", "isotope": "25Mg", "quadrupole_coupling_size_MHz": 9.87, "highest_NQR_line_MHz": 2.88}, "Mg2": {"Vzz_1e21_V_per_m2": -1.02, "asymmetry": 0.08, "Vzz_axis": "towards a neighbouring Fe", "isotope": "25Mg", "quadrupole_coupling_size_MHz": 4.93, "highest_NQR_line_MHz": 1.48}, "Mg3": {"Vzz_1e21_V_per_m2": 0.7, "asymmetry": 0.4, "Vzz_axis": "at 74° to its shortest bond (to Mg)", "isotope": "25Mg", "quadrupole_coupling_size_MHz": 3.36, "highest_NQR_line_MHz": 0.977}, "Mg4": {"Vzz_1e21_V_per_m2": -1.03, "asymmetry": 0.45, "isotope": "25Mg", "quadrupole_coupling_size_MHz": 4.93, "highest_NQR_line_MHz": 1.43}, "Mg5": {"Vzz_1e21_V_per_m2": -1.15, "asymmetry": 0.39, "Vzz_axis": "along its bonds to Fe and Mg", "isotope": "25Mg", "quadrupole_coupling_size_MHz": 5.53, "highest_NQR_line_MHz": 1.61}, "Fe": {"Vzz_1e21_V_per_m2": 1.9, "asymmetry": 0.68}}}, "structure": {"cell": {"a": 12.547, "b": 8.764, "c": 5.638, "beta": 101.66}, "sites": [["Mg", "2a", 0, 0, 0], ["Mg", "4i", 0.216, 0, 0.3691], ["Mg", "4i", 0.3888, 0, 0.0903], ["Mg", "8j", 0.0777, 0.2915, 0.3152], ["Mg", "8j", 0.1718, 0.1715, 0.809], ["Fe", "2c", 0, 0, 0.5]], "relaxed_in": "r²SCAN", "starting_structure": "a guess, made by putting other elements into another crystal's structure, and relaxing or resizing it with learned potentials"}, "ground_state": {"method": "r²SCAN", "program": "dft", "energy_above_hull_meV_per_atom": 72, "magnetic_order": "antiferromagnetic"}, "notes_on_the_results": {"notes": ["At Fe, a coarser mesh of k-points may change the gradient by up to a quarter, or by 0.04 × 10²¹ V/m² where it is small.", "The gradients are those of the magnetic state, whose order, uneven filling of the orbitals or slight distortion can give a site a gradient or an asymmetry that the structure's symmetry forbids. Where it makes a site's atoms differ, the largest is given. Vzz runs from −1.03 to −0.91 at Mg4 and from −1.15 to −1.03 at Mg5. An NQR line leaves out the hyperfine field of that order, which would split it.", "The remaining notes are on the crystal's structure and ground state.", "In its magnetic order, a distortion strains the crystal by up to 0.9% and shifts atoms by up to 0.03 Å, which is averaged out in the structure that is given."]}, "run_times": {"this_property": ["r²SCAN single point with electric field gradients (28 atoms, 162 k-points, spin-polarised): 25 min on 32 vCPUs (Intel Xeon).", "r²SCAN single point with electric field gradients (28 atoms, 120 k-points, spin-polarised): 3.5 min on 16 vCPUs (AMD EPYC).", "Together these used 14 vCPU-hours."]}}